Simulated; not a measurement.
{"formula": "Ca2Co2Ir3B4", "space_group": "Fmmm", "property": "electric field gradients and quadrupole couplings", "method": {"name": "r²SCAN", "program": "dft", "known_error": "These runs use's own PAW data, which differ from the ground state's."}, "notes": ["The gradients are for atoms at rest. Vzz is the tensor's principal value of largest size. A coupling is the size of eQVzz/h, for the isotope's tabulated quadrupole moment Q (Stone, IAEA, INDC(NDS)-0833, 2021). A site's number counts its element's sites in the structure's order.", "Spin–orbit coupling is left out, which can move the gradients at and beside Ir. In our tests it moved some heavy elements' by next to nothing, and Bi's in Bi₂Se₃ by over half.", "The remaining notes are on the crystal's structure and ground state.", "r²SCAN puts the magnetic metals Cr, Fe and Co too low in energy beside many of their compounds, so one that has been made can seem unstable, most of all where that element is among its competing phases."], "caution": "Some of these results are doubtful; see the notes after them.", "structure": {"cell": {"a": 5.339, "b": 9.767, "c": 10.794}, "sites": [["Ca", "8i", 0, 0, 0.3548], ["Co", "8f", 0.25, 0.25, 0.25], ["Ir", "4a", 0, 0, 0], ["Ir", "8e", 0.25, 0.25, 0], ["B", "16m", 0, 0.1626, 0.1379]], "relaxed_in": "r²SCAN", "starting_structure": "a calculated one from the Open Quantum Materials Database"}, "values": {"sites": {"Ca": {"Vzz_1e21_V_per_m2": -2.4, "asymmetry": 0.89, "isotope": "43Ca", "quadrupole_coupling_size_MHz": 2.37, "highest_NQR_line_MHz": 0.464}, "Co": {"Vzz_1e21_V_per_m2": -2.88, "asymmetry": 0.94, "isotope": "59Co", "quadrupole_coupling_size_MHz": 29.3, "highest_NQR_line_MHz": 5.68}, "Ir1": {"Vzz_1e21_V_per_m2": 19.3, "asymmetry": 0.13, "Vzz_axis": "along a", "isotope": "191Ir", "quadrupole_coupling_size_MHz": 381, "highest_NQR_line_MHz": 191}, "Ir2": {"Vzz_1e21_V_per_m2": 20.3, "asymmetry": 0.01, "Vzz_axis": "at 79° to its shortest bond (to B)", "isotope": "191Ir", "quadrupole_coupling_size_MHz": 401, "highest_NQR_line_MHz": 201}, "B": {"Vzz_1e21_V_per_m2": 0.64, "asymmetry": 0.53, "isotope": "11B", "quadrupole_coupling_size_MHz": 0.628, "highest_NQR_line_MHz": 0.328}}}, "ground_state": {"method": "r²SCAN", "program": "dft", "energy_above_hull_meV_per_atom": 98, "magnetic_order": "none"}, "notes_on_the_results": {"notes": ["By Löwdin's projections in the DFT code, Ir1's d orbitals hold 7.88 electrons, and dxy + dx²−y² − (dxz + dyz)/2 − dz² is −0.32, with z along the axis of Vzz; Ir2's d orbitals hold 7.89 electrons, and dxy + dx²−y² − (dxz + dyz)/2 − dz² is −0.32, with z along the axis of Vzz. These counts move charge from anions to cations, so they compare only between sites with like neighbours, and to about 0.03 electron. A positive imbalance makes Vzz more positive, but uneven p orbitals, which aren't counted, often outweigh it.", "The gradient at Ir1 and Ir2 is less sure than the known error says.", "At Ca, Co and B, a coarser mesh of k-points may change the gradient by up to a quarter, or by 0.04 × 10²¹ V/m² where it is small.", "Where the asymmetry is near 1, Vzz's sign and axis say little."]}, "run_times": {"this_property": ["r²SCAN single point with electric field gradients (11 atoms, 1,372 k-points): 58 s on 4 vCPUs (Intel Xeon).", "r²SCAN single point with electric field gradients on a coarser k-mesh as a check (11 atoms, 9×9×9 k-mesh): 42 s on 4 vCPUs (Intel Xeon).", "r²SCAN single point (11 atoms, 9×9×9 k-mesh): 13 s on 16 vCPUs (AMD EPYC).", "Together these used 10 vCPU-minutes."]}}